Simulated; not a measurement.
{"formula": "Li3CrV2Se6", "space_group": "C2/m", "property": "magnetic ground state among collinear orders", "method": {"name": "r²SCAN", "program": "dft", "known_error": "On metals of V to Ni other than oxides and halides in our tests, it told rightly whether a magnet has a net moment or is an antiferromagnet in 82 of 96, made strong magnets' net moments 14% too large on average, and gave moments to 13 of 22 that have no magnetic order. Its competing phases and elements may have used any of our builds. Put on one zero, their energies agreed within 0.13 meV per atom in nine of ten, but about one magnetic run in fifty ended in another state."}, "notes": ["The moments are spins alone, and a site's is that within a sphere whose radius is about 0.4 of its atom's shortest bond.", "A label such as Se1 counts that element's sites, in the structure's order.", "The polarisation is averaged over about 0.1 eV.", "Without a U, r²SCAN can turn an insulating sulfide or selenide with moments into a metal, as r²SCAN did GaV₄S₈ in our tests, though most such metals had no gap in HSE06 either.", "r²SCAN can give a metal moments that are too large, or that the real one lacks, and can choose the wrong order."], "caution": "Some of these results are doubtful; see the notes after them.", "values": {"magnetic_order": "ferromagnetic", "kind_of_order_is_decided_in_this_method": false, "net_moment_μB_per_formula_unit": 7.0, "magnetisation_T": 0.37, "site_moments_μB": {"Cr": 2.98, "V": 1.93, "Se1": -0.12, "Se2": -0.09}, "spin_polarisation_at_fermi_level_percent": 100, "whole_band_gap_of_the_insulating_spin_eV": 1.51, "list_of_orders": [{"order": "parallel spins", "energy_meV_per_magnetic_atom": 0}, {"order": "spins opposed in none of the V–V pairs at 3.37 Å, none of the Cr–V pairs at 3.63 Å, none at 3.81 Å and all at 6.61 Å", "energy_meV_per_magnetic_atom": 3.3}, {"order": "Cr opposed to V (spins opposed in none of the V–V pairs at 3.37 Å, all of the Cr–V pairs at 3.63 Å, all at 3.81 Å and all at 6.61 Å)", "energy_meV_per_magnetic_atom": 16.2}, {"order": "spins opposed in all of the V–V pairs at 3.37 Å, half of the Cr–V pairs at 3.63 Å, none at 3.81 Å and half at 6.61 Å", "energy_meV_per_magnetic_atom": 59}]}, "structure": {"cell": {"a": 6.44, "b": 10.986, "c": 6.661, "beta": 108.85}, "sites": [["Li", "2a", 0, 0, 0], ["Li", "4g", 0, 0.3241, 0], ["Cr", "2d", 0, 0.5, 0.5], ["V", "4h", 0, 0.1535, 0.5], ["Se", "4i", 0.2533, 0, 0.7358], ["Se", "8j", 0.2369, 0.3334, 0.7241]], "relaxed_in": "r²SCAN", "starting_structure": "a calculated one from the Alexandria database"}, "ground_state": {"method": "r²SCAN", "program": "dft", "energy_above_hull_meV_per_atom": 23}, "notes_on_the_results": {"notes": ["By their coarse meshes of k-points, the list's energies can be several meV off.", "The magnetic order is undecided, since the lowest states are too close to rank with confidence. One of them has opposed spins and no net moment, and the values are for another.", "This is the lowest state found from 15 collinear starts. The list's distances and energies, per Cr or V atom, are from rougher runs with fewer k-points, on the structure relaxed from parallel spins. With the full k-points, and relaxed only where that promised a gain, the best other state lies 3.4 meV per Cr or V atom higher. The list leaves out further states, from +17.0 up.", "It is a half-metal, with its gap in the minority spin."]}}